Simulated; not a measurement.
{"formula": "La2Ag3Al", "space_group": "Fmmm", "property": "relaxed structure and formation energy", "method": {"name": "r²SCAN", "program": "dft", "known_error": "On alloys and other crystals with few anions or none in our tests, it missed measured formation enthalpies by 0.05 eV per atom and volumes by 1.5% on average. Its competing phases and elements may have used any of our builds. Put on one zero, their energies agreed within 0.13 meV per atom in nine of ten, but about one magnetic run in fifty ended in another state."}, "notes": ["A learned potential took the relaxation's first steps, and DFT finished it. No distortion of lower symmetry was looked for, except any that an order of spins or orbitals brings, so the crystal may be unstable against one.", "The hull is built from a list of measured and predicted phases of these elements, in the same method. Most of those were relaxed by a learned potential and then loosely by DFT, which in a few left the potential's cell as it was.", "In our tests the cohesive energies of 22 transition metals missed by 0.4 eV per atom on average, and a compound carries its elements' errors in proportion.", "The states at the Fermi level are averaged over about 0.1 eV.", "A label such as La1 counts that element's sites, in the structure's order.", "The formation energy is relative to double hcp La, fcc Ag and fcc Al."], "values": {"formation_energy_eV_per_atom": -0.324, "energy_above_hull_meV_per_atom": 45, "cohesive_energy_eV_per_atom": 3.67, "band_gap_eV": 0.0, "states_at_fermi_level_per_eV_per_atom": 0.8, "unenhanced_sommerfeld_coefficient_mJ_per_K2_per_mol_of_atoms": 1.88, "density_g_per_cm3": 7.09, "volume_Å3_per_atom": 24.53, "magnetic_order": "none", "dimensions_of_bonding": 3, "is_polar": false, "nearest_neighbours_Å": {"Ag–Al": 2.67, "La–Ag": 3.29}, "neighbours": {"La1": "8 Ag (4 at 3.29 and 4 at 3.32 Å), 4 Al at 3.33 Å and 2 La at 3.71 Å", "La2": "10 Ag (4 at 3.32, 4 at 3.35 and 2 at 3.36 Å), 2 Al at 3.37 Å and 2 La at 3.55 and 3.87 Å", "Ag1": "1 Al at 2.71 Å, 2 Ag at 2.86 Å and 6 La (4 at 3.29 and 2 at 3.36 Å)", "Ag2": "1 Al at 2.67 Å, 2 Ag at 2.82 and 2.86 Å and 6 La (4 at 3.32 and 2 at 3.35 Å)", "Al": "3 Ag (2 at 2.67 and 1 at 2.71 Å) and 6 La (4 at 3.33 and 2 at 3.37 Å)"}, "lowest_mixture_of_other_formulas": [{"formula": "LaAg2", "space_group": "Imma", "share_of_atoms": 0.5, "formation_energy_eV_per_atom": -0.3, "structure_is_from": "the Materials Project"}, {"formula": "LaAgAl", "space_group": "Imm2", "share_of_atoms": 0.5, "formation_energy_eV_per_atom": -0.439, "structure_is_by_analogy": true}], "energy_above_that_mixture_meV_per_atom": 45}, "structure": {"cell": {"a": 7.418, "b": 9.535, "c": 16.648}, "sites": [["La", "8f", 0.25, 0.25, 0.25], ["La", "8g", 0.2393, 0, 0], ["Ag", "8i", 0, 0, 0.1713], ["Ag", "16m", 0, 0.2414, 0.4152], ["Al", "8i", 0, 0, 0.3342]], "relaxed_in": "r²SCAN", "before_relaxation": {"source": "a calculated one from the Alexandria database", "space_group": "Fmmm", "cell": {"a": 7.33, "b": 9.646, "c": 16.733}, "sites": [["La", "8f", 0.25, 0.25, 0.25], ["La", "8g", 0.2407, 0, 0], ["Ag", "8i", 0, 0, 0.1711], ["Ag", "16m", 0, 0.2407, 0.4148], ["Al", "8i", 0, 0, 0.3337]]}}, "notes_on_the_results": {"notes": ["Another structure of this formula, one built by analogy with a form of Sm₂Ag₃Al, in space group Cm, lies 29 meV per atom below the crystal. That structure has a formation energy of −0.353 eV per atom and 24.2 Å³ per atom, and is listed with 6 atoms in its primitive cell. On its own mesh of k-points, that structure's gap is zero in r²SCAN.", "No lower state came from starting with parallel or opposed spins."]}, "run_times": {"relaxation_and_ground_state": ["The learned potential PET-MAD, first guess at the structure, which DFT may not use (12 atoms): 16 s on 4 vCPUs (AMD EPYC).", "r²SCAN single point, 8 runs (12 atoms): from 24 s (135 k-points, light settings) to 70 s (135 k-points, spin-polarised, light settings) on 4 vCPUs (Intel Xeon), summing to 6.0 min.", "r²SCAN single point, 5 runs: from 14 s (12 atoms, 320 k-points) to 50 s (24 atoms, 72 k-points, spin-polarised, light settings) on 16 vCPUs (Intel Xeon), summing to 2.8 min.", "r²SCAN relaxation (12 atoms, 147 k-points, 5 steps): 13 s on 16 vCPUs (Intel Xeon).", "r²SCAN single point with band energies (12 atoms, 189 k-points, bands at 137 k-points): 28 s on 16 vCPUs (Intel Xeon).", "Together these used 81 vCPU-minutes."]}}